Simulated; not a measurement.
{"formula": "LuTl3", "space_group": "Pm-3m", "property": "Bader charges", "method": {"name": "r²SCAN, with Bader's analysis of the density", "program": "our DFT code", "known_error": "In our tests on over 100 crystals, our DFT code's and VASP's mean charges of an element differed by 0.01 e in the median, and by about 0.3 e at most, in perchlorates, where our DFT code's match a calculation with all the electrons."}, "notes": ["A Bader charge is not an oxidation state: in a salt it's usually smaller, and in an alloy it also counts how the atoms share the space.", "Our own script averages the atoms' charges, and gives any maximum of the density on a bond between two like atoms of a non-metal or metalloid to those atoms.", "Electrons between the atoms, as in an electride, count as an atom's unless the density has a maximum there.", "The values leave out spin–orbit coupling."], "values": {"mean_charges_e": {"Lu": 1.52, "Tl": -0.51}, "mean_basin_volumes_Å3": {"Lu": 17.8, "Tl": 28.5}}, "structure": {"cell": {"a": 4.692}, "sites": [["Lu", "1a", 0, 0, 0], ["Tl", "3c", 0, 0.5, 0.5]], "relaxed_in": "r²SCAN", "starting_structure": "a measured one from the Crystallography Open Database"}, "ground_state": {"method": "r²SCAN", "program": "our DFT code", "energy_above_hull_meV_per_atom": 11, "magnetic_order": "none"}, "run_times": {"this_property": ["Our DFT code, r²SCAN single point with Bader charges (4 atoms, 2,048 k-points): 18 s on 4 vCPUs (Intel Xeon)."]}}